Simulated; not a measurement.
{"material": "amorphous BeHfO₃ on InGaAs₂", "family": "amorphous insulators on silicon, germanium and other cubic channels", "design": {"channel": "InGaAs2", "host": "Hf", "guest": "Be", "share": 0.5, "nitrogen": 0}, "what": "one periodic stack of amorphous BeHfO₃ and InGaAs₂(001), with two interfaces", "formula": "Be32Ga24Hf32In24As40O108", "method": "A stack is periodic, with two abrupt interfaces on InGaAs₂(001), and has no native oxide, interlayer, hydrogen or fixed charge. Both of the channel's faces end in Ga and In. The insulator has just enough extra anions to take the electrons of the faces' cut bonds. The channel is an unstrained, ordered cell of eight atoms, and not a random alloy. The insulator was melted and quenched between the faces by the learned potential PET-MAD, with every mass set to 25 u, under restraints that keep the channel whole, its back bonds free of anions, the anions apart and the film unpolarised. Then r²SCAN relaxed it for up to about eight steps at one k-point, with the channel's inner planes held, and lined up the two sides by the potentials at their atoms. The insulator's edges are medians over 6 cells of the glass alone, which PET-MAD quenched and r²SCAN relaxed. They are from PBE0 with 1/ε∞ of exact exchange, in one snapshot of PET-MAD's zero-point and 300 K vibrations. The channel's edges are HSE06's at r²SCAN's lattice, with the valence edge raised as spin–orbit coupling raises r²SCAN's. The code is our DFT code, but for the channel's lattice and spin–orbit shift and the glass's ε∞, which are VASP's.", "check_against_measurements": {"summary": "This method failed its check, against internal photoemission from one group on 12 channels and photoemission from seven groups on silicon. Between channels, a change in the insulator's conduction edge over the channel's valence edge was 0.68 eV off (root mean square), where 0.5 was allowed and predicting no change gives 0.70. A change of insulator was 0.69 eV off for electrons, against 0.64, and 0.87 for holes, against 0.92. Without silica, both were about twice as far off as predicting no change. Against internal photoemission, the conduction edges of insulators other than silica lay 0.5 eV too low on silicon, on average, and 0.5 eV too high on germanium. Barriers for holes were 0.7 eV too high on average, and Al₂O₃'s and HfO₂'s on silicon 0.9 to 2.3 eV too high. Nine of the alloy channels weren't compared, SiGe among them. The channel's gap, which the barrier for electrons subtracts, is unchecked, as are the density, the permittivity and the bonds.", "properties": {}}, "caveats": ["The potential feels no long-range field, and it sets where the ions near the interface end up, and so the interface's dipole. Melting eight pairs again in r²SCAN moved their mean barriers by up to 0.7 eV, and the standard errors leave that out.", "A stack has a gap if r²SCAN gives it over 0.3 eV at its one k-point. The others are averaged in, and the mean is unsound if they are the majority.", "By our own rule, a cell is partly crystallised if its cations' strongest Bragg peak is over half a perfect crystal's. Glassy ones have 0.15 to 0.4 of it, and some lie between.", "The hybrid's gaps of these glasses can miss those of real films by about 2 eV either way. Silica's is 9.9 eV against a measured 8.9 (Afanas'ev and Stesmans, 2000)."], "against_photoemission": "This very pair wasn't compared. In the check's HfO₂ on InGaAs₂, the insulator's conduction edge over the channel's valence edge is within 0.1 eV of one group's measured value, and the barrier for holes is 0.55 eV above what follows from that group's gap of the insulator. This design may miss by another amount.", "this_stack": {"electron_barrier_ev": 3.234, "hole_barrier_ev": 2.791, "r2scan_gap_at_one_k_point_ev": 1.413}, "mean_of_all_stacks": {"electron_barrier_ev": 3.281, "hole_barrier_ev": 2.743, "percent_with_a_gap": 100.0}, "partly_crystallised": false, "strongest_bragg_peak_of_the_cations": 0.14, "mean_atom_of_the_channel_faces": {"bonds_to_insulator_anions": 2.188, "bonds_to_insulator_cations": 0.25, "bonds_along_the_face": 0.0, "share_with_under_four_bonds": 0.0}, "largest_force_left_ev_angstrom": 0.041, "quench_ps": 14.7, "structure_from_learned_potential": {"lattice_angstrom": [[11.782, 0.0, 0.0], [0.0, 11.782, 0.0], [0.0, 0.0, 30.939]], "sites_fractional": [["Ga", 0.9893, 0.9839, 0.462], ["In", 0.2839, 0.2754, 0.4905], ["Ga", 0.0014, 0.4745, 0.4805], ["In", 0.3092, 0.8015, 0.484], ["Ga", 0.5038, 0.0331, 0.4752], ["In", 0.7668, 0.2594, 0.4721], ["Ga", 0.504, 0.4951, 0.4754], ["In", 0.7454, 0.7516, 0.4751], ["As", 0.1288, 0.3663, 0.4339], ["As", 0.381, 0.143, 0.4281], ["As", 0.1363, 0.8678, 0.43], ["As", 0.3886, 0.6337, 0.4333], ["As", 0.622, 0.377, 0.4266], ["As", 0.8878, 0.1293, 0.4226], ["As", 0.6073, 0.8807, 0.4309], ["As", 0.891, 0.6188, 0.434], ["Ga", 0.0088, 0.2542, 0.3803], ["In", 0.2549, 0.006, 0.3811], ["Ga", 0.0038, 0.7466, 0.3835], ["In", 0.2511, 0.5035, 0.3837], ["Ga", 0.5031, 0.2537, 0.38], ["In", 0.7466, 0.9971, 0.3808], ["Ga", 0.5008, 0.7518, 0.3814], ["In", 0.757, 0.5056, 0.3813], ["As", 0.1151, 0.125, 0.3332], ["As", 0.385, 0.375, 0.3332], ["As", 0.1151, 0.625, 0.3332], ["As", 0.385, 0.875, 0.3332], ["As", 0.6151, 0.125, 0.3332], ["As", 0.885, 0.375, 0.3332], ["As", 0.6151, 0.625, 0.3332], ["As", 0.885, 0.875, 0.3332], ["Ga", 0.0, 0.0, 0.2856], ["In", 0.25, 0.25, 0.2856], ["Ga", 0.0, 0.5, 0.2856], ["In", 0.25, 0.75, 0.2856], ["Ga", 0.5, 0.0, 0.2856], ["In", 0.75, 0.25, 0.2856], ["Ga", 0.5, 0.5, 0.2856], ["In", 0.75, 0.75, 0.2856], ["As", 0.1151, 0.375, 0.238], ["As", 0.385, 0.125, 0.238], ["As", 0.1151, 0.875, 0.238], ["As", 0.385, 0.625, 0.238], ["As", 0.6151, 0.375, 0.238], ["As", 0.885, 0.125, 0.238], ["As", 0.6151, 0.875, 0.238], ["As", 0.885, 0.625, 0.238], ["Ga", 0.0, 0.25, 0.1904], ["In", 0.25, 0.0, 0.1904], ["Ga", 0.0, 0.75, 0.1904], ["In", 0.25, 0.5, 0.1904], ["Ga", 0.5, 0.25, 0.1904], ["In", 0.75, 0.0, 0.1904], ["Ga", 0.5, 0.75, 0.1904], ["In", 0.75, 0.5, 0.1904], ["As", 0.1151, 0.125, 0.1428], ["As", 0.385, 0.375, 0.1428], ["As", 0.1151, 0.625, 0.1428], ["As", 0.385, 0.875, 0.1428], ["As", 0.6151, 0.125, 0.1428], ["As", 0.885, 0.375, 0.1428], ["As", 0.6151, 0.625, 0.1428], ["As", 0.885, 0.875, 0.1428], ["Ga", 0.0039, 0.9972, 0.095], ["In", 0.2517, 0.2457, 0.0938], ["Ga", 0.996, 0.4996, 0.0939], ["In", 0.2589, 0.7393, 0.0982], ["Ga", 0.5005, 0.003, 0.0981], ["In", 0.7611, 0.2443, 0.092], ["Ga", 0.5072, 0.4905, 0.0968], ["In", 0.7552, 0.7472, 0.0947], ["As", 0.1102, 0.3696, 0.0474], ["As", 0.3937, 0.1176, 0.0473], ["As", 0.1295, 0.8675, 0.0528], ["As", 0.3919, 0.6124, 0.0505], ["As", 0.6214, 0.3745, 0.0459], ["As", 0.8968, 0.1141, 0.0417], ["As", 0.6126, 0.8776, 0.0506], ["As", 0.8843, 0.6261, 0.0435], ["Ga", 0.0203, 0.2417, 0.9931], ["In", 0.2999, 0.9427, 0.0058], ["Ga", 0.0326, 0.7391, 0.004], ["In", 0.2365, 0.5102, 0.0051], ["Ga", 0.5188, 0.2356, 0.9975], ["In", 0.731, 0.0019, 0.9988], ["Ga", 0.5038, 0.7431, 0.0063], ["In", 0.7133, 0.5368, 0.9985], ["O", 0.1553, 0.9907, 0.6569], ["O", 0.3839, 0.5529, 0.5826], ["Hf", 0.1696, 0.3922, 0.695], ["Be", 0.0944, 0.2667, 0.5904], ["O", 0.5825, 0.271, 0.7629], ["O", 0.552, 0.8117, 0.8855], ["Hf", 0.2322, 0.5262, 0.7961], ["O", 0.6421, 0.8855, 0.6178], ["O", 0.2829, 0.5119, 0.9391], ["Be", 0.7511, 0.4125, 0.9071], ["O", 0.1776, 0.7648, 0.683], ["O", 0.9069, 0.2642, 0.9508], ["O", 0.2063, 0.7382, 0.9122], ["O", 0.7273, 0.6178, 0.846], ["O", 0.1311, 0.5437, 0.849], ["O", 0.9489, 0.2063, 0.6628], ["O", 0.4842, 0.6051, 0.9063], ["Be", 0.7042, 0.1613, 0.6255], ["O", 0.3176, 0.1235, 0.6207], ["O", 0.3326, 0.4729, 0.658], ["Be", 0.8147, 0.8956, 0.8984], ["Be", 0.3178, 0.2079, 0.5826], ["Be", 0.6758, 0.8899, 0.5686], ["O", 0.8029, 0.3445, 0.7318], ["O", 0.0093, 0.0178, 0.8057], ["Be", 0.6398, 0.5099, 0.5496], ["O", 0.0558, 0.2793, 0.8827], ["O", 0.7615, 0.9038, 0.8489], ["Hf", 0.0894, 0.7063, 0.732], ["O", 0.9964, 0.0492, 0.7225], ["O", 0.0048, 0.8126, 0.9532], ["O", 0.6764, 0.5898, 0.5861], ["Be", 0.7928, 0.2931, 0.8568], ["O", 0.2744, 0.7291, 0.5444], ["Hf", 0.418, 0.7545, 0.7832], ["Hf", 0.3313, 0.2806, 0.8351], ["Hf", 0.7158, 0.9613, 0.6686], ["O", 0.8654, 0.4076, 0.881], ["O", 0.5968, 0.1375, 0.5055], ["O", 0.8134, 0.9315, 0.7635], ["Be", 0.9685, 0.3548, 0.9094], ["Be", 0.6304, 0.3655, 0.7955], ["O", 0.2718, 0.3071, 0.898], ["Hf", 0.5215, 0.2581, 0.5512], ["O", 0.6121, 0.0666, 0.882], ["Hf", 0.849, 0.5261, 0.723], ["O", 0.6214, 0.0523, 0.7881], ["Hf", 0.9816, 0.0366, 0.6469], ["Be", 0.6212, 0.6898, 0.5593], ["O", 0.0084, 0.0175, 0.5199], ["O", 0.9868, 0.4095, 0.6949], ["O", 0.9781, 0.7477, 0.5487], ["Hf", 0.9013, 0.356, 0.6409], ["O", 0.2082, 0.2932, 0.5585], ["Be", 0.4038, 0.5796, 0.6364], ["O", 0.5837, 0.4888, 0.8013], ["Hf", 0.2565, 0.1218, 0.9252], ["O", 0.9627, 0.6366, 0.8997], ["O", 0.6286, 0.8125, 0.6973], ["O", 0.8945, 0.4835, 0.7862], ["O", 0.4891, 0.3387, 0.9503], ["O", 0.0995, 0.5267, 0.5231], ["O", 0.4341, 0.3736, 0.506], ["Hf", 0.8948, 0.8972, 0.5435], ["O", 0.9527, 0.8755, 0.8819], ["O", 0.4116, 0.928, 0.6517], ["O", 0.0198, 0.8582, 0.752], ["O", 0.1504, 0.2255, 0.9593], ["Hf", 0.5966, 0.9426, 0.8404], ["O", 0.2135, 0.9955, 0.7575], ["O", 0.0664, 0.4269, 0.9335], ["Be", 0.2128, 0.7562, 0.8284], ["O", 0.9641, 0.3248, 0.5824], ["O", 0.8027, 0.0685, 0.6307], ["O", 0.8909, 0.3802, 0.502], ["O", 0.3931, 0.9485, 0.5074], ["O", 0.3688, 0.1256, 0.8702], ["Be", 0.74, 0.0418, 0.7643], ["O", 0.6185, 0.6784, 0.9753], ["Be", 0.5369, 0.1555, 0.7803], ["Be", 0.4132, 0.3774, 0.6798], ["O", 0.644, 0.1544, 0.9689], ["Hf", 0.6546, 0.6714, 0.9054], ["Hf", 0.2745, 0.1779, 0.7445], ["O", 0.3973, 0.8156, 0.9716], ["O", 0.4873, 0.3133, 0.8641], ["O", 0.3652, 0.4664, 0.8416], ["O", 0.7394, 0.2902, 0.6431], ["Be", 0.3816, 0.6877, 0.5758], ["Hf", 0.7921, 0.1597, 0.9232], ["Hf", 0.1206, 0.8904, 0.9069], ["Hf", 0.8934, 0.5738, 0.8419], ["O", 0.143, 0.3574, 0.632], ["O", 0.1622, 0.8705, 0.8397], ["O", 0.9527, 0.2633, 0.7909], ["Be", 0.651, 0.7326, 0.737], ["O", 0.2139, 0.9951, 0.5641], ["Hf", 0.9143, 0.875, 0.8143], ["O", 0.9402, 0.7098, 0.8114], ["Hf", 0.6627, 0.2531, 0.7053], ["O", 0.8607, 0.1717, 0.8653], ["O", 0.1218, 0.2436, 0.7243], ["O", 0.4126, 0.1308, 0.9527], ["Hf", 0.5206, 0.1916, 0.9063], ["Be", 0.7032, 0.1138, 0.5457], ["O", 0.7457, 0.9877, 0.5506], ["Be", 0.1451, 0.3219, 0.9178], ["Be", 0.9156, 0.9296, 0.7271], ["Be", 0.9227, 0.7577, 0.9171], ["O", 0.7879, 0.772, 0.9188], ["O", 0.3366, 0.7234, 0.843], ["O", 0.3164, 0.9284, 0.8943], ["O", 0.6187, 0.1091, 0.6738], ["Be", 0.4583, 0.5076, 0.8066], ["O", 0.185, 0.9881, 0.958], ["O", 0.3498, 0.7077, 0.6338], ["O", 0.371, 0.1541, 0.5388], ["O", 0.877, 0.9118, 0.6795], ["O", 0.6006, 0.5787, 0.5109], ["O", 0.5306, 0.6019, 0.6533], ["O", 0.2532, 0.3578, 0.7845], ["O", 0.7132, 0.7811, 0.5426], ["Be", 0.0828, 0.0273, 0.5626], ["O", 0.992, 0.9435, 0.5939], ["O", 0.795, 0.2114, 0.5358], ["O", 0.6159, 0.3948, 0.5713], ["O", 0.1393, 0.0586, 0.8805], ["O", 0.9477, 0.6502, 0.7101], ["O", 0.0859, 0.1335, 0.5993], ["O", 0.8027, 0.9939, 0.9361], ["Hf", 0.4139, 0.4485, 0.9072], ["Be", 0.8886, 0.301, 0.5422], ["Be", 0.6556, 0.6063, 0.7954], ["O", 0.7812, 0.1315, 0.7316], ["Be", 0.2044, 0.0555, 0.6129], ["O", 0.1165, 0.6222, 0.9825], ["O", 0.3906, 0.5837, 0.776], ["Be", 0.2224, 0.6942, 0.6439], ["O", 0.3261, 0.3081, 0.7059], ["Hf", 0.5112, 0.7853, 0.6439], ["Hf", 0.945, 0.2138, 0.728], ["O", 0.1581, 0.6079, 0.6141], ["O", 0.4011, 0.313, 0.5955], ["O", 0.7909, 0.4948, 0.6599], ["O", 0.7187, 0.6191, 0.7472], ["O", 0.5064, 0.7437, 0.5783], ["O", 0.3773, 0.8088, 0.7271], ["O", 0.4063, 0.1642, 0.7892], ["Hf", 0.0291, 0.1678, 0.8371], ["Hf", 0.3826, 0.774, 0.9035], ["O", 0.1588, 0.5327, 0.7343], ["O", 0.5858, 0.737, 0.7846], ["O", 0.1942, 0.702, 0.7845], ["O", 0.1998, 0.1622, 0.8126], ["O", 0.6218, 0.1585, 0.5863], ["Be", 0.3944, 0.0642, 0.6532], ["Be", 0.8469, 0.3546, 0.7849], ["Hf", 0.6365, 0.4754, 0.6327], ["Hf", 0.1174, 0.6645, 0.5561], ["Hf", 0.1217, 0.5798, 0.9137], ["Be", 0.3214, 0.0253, 0.5392], ["O", 0.7133, 0.5166, 0.9312], ["O", 0.5454, 0.3704, 0.6772], ["O", 0.3565, 0.078, 0.7022], ["O", 0.6959, 0.2914, 0.9001], ["Be", 0.0746, 0.9855, 0.7599], ["O", 0.4277, 0.9186, 0.8143], ["Hf", 0.2784, 0.0032, 0.8313], ["O", 0.8756, 0.88, 0.4787], ["Hf", 0.2768, 0.9212, 0.6968], ["Hf", 0.275, 0.4294, 0.5952], ["O", 0.7439, 0.331, 0.8147]]}, "structure_after_r2scan": {"lattice_angstrom": [[11.782, 0.0, 0.0], [0.0, 11.782, 0.0], [0.0, 0.0, 30.939]], "sites_fractional": [["Ga", 0.9731, 0.98, 0.4612], ["In", 0.2719, 0.2814, 0.4887], ["Ga", 0.9914, 0.4788, 0.4794], ["In", 0.2978, 0.8061, 0.4849], ["Ga", 0.4916, 0.0381, 0.4752], ["In", 0.7568, 0.2607, 0.4704], ["Ga", 0.5003, 0.4943, 0.471], ["In", 0.7253, 0.7411, 0.4788], ["As", 0.1199, 0.3691, 0.4327], ["As", 0.3721, 0.1464, 0.4266], ["As", 0.1259, 0.8668, 0.4307], ["As", 0.3817, 0.6378, 0.4333], ["As", 0.6157, 0.3745, 0.4234], ["As", 0.8804, 0.1301, 0.4217], ["As", 0.5981, 0.8798, 0.4325], ["As", 0.8827, 0.624, 0.4348], ["Ga", 0.0052, 0.2522, 0.3801], ["In", 0.2503, 0.002, 0.3818], ["Ga", 0.9994, 0.7453, 0.3837], ["In", 0.2494, 0.503, 0.3842], ["Ga", 0.4989, 0.2494, 0.3789], ["In", 0.7414, 0.9921, 0.3821], ["Ga", 0.4978, 0.7515, 0.3818], ["In", 0.7562, 0.5052, 0.3816], ["As", 0.1151, 0.125, 0.3332], ["As", 0.385, 0.375, 0.3332], ["As", 0.1151, 0.625, 0.3332], ["As", 0.385, 0.875, 0.3332], ["As", 0.6151, 0.125, 0.3332], ["As", 0.885, 0.375, 0.3332], ["As", 0.6151, 0.625, 0.3332], ["As", 0.885, 0.875, 0.3332], ["Ga", 0.0, 0.0, 0.2856], ["In", 0.25, 0.25, 0.2856], ["Ga", 0.0, 0.5, 0.2856], ["In", 0.25, 0.75, 0.2856], ["Ga", 0.5, 0.0, 0.2856], ["In", 0.75, 0.25, 0.2856], ["Ga", 0.5, 0.5, 0.2856], ["In", 0.75, 0.75, 0.2856], ["As", 0.1151, 0.375, 0.238], ["As", 0.385, 0.125, 0.238], ["As", 0.1151, 0.875, 0.238], ["As", 0.385, 0.625, 0.238], ["As", 0.6151, 0.375, 0.238], ["As", 0.885, 0.125, 0.238], ["As", 0.6151, 0.875, 0.238], ["As", 0.885, 0.625, 0.238], ["Ga", 0.0, 0.25, 0.1904], ["In", 0.25, 0.0, 0.1904], ["Ga", 0.0, 0.75, 0.1904], ["In", 0.25, 0.5, 0.1904], ["Ga", 0.5, 0.25, 0.1904], ["In", 0.75, 0.0, 0.1904], ["Ga", 0.5, 0.75, 0.1904], ["In", 0.75, 0.5, 0.1904], ["As", 0.1151, 0.125, 0.1428], ["As", 0.385, 0.375, 0.1428], ["As", 0.1151, 0.625, 0.1428], ["As", 0.385, 0.875, 0.1428], ["As", 0.6151, 0.125, 0.1428], ["As", 0.885, 0.375, 0.1428], ["As", 0.6151, 0.625, 0.1428], ["As", 0.885, 0.875, 0.1428], ["Ga", 0.0006, 0.0004, 0.0943], ["In", 0.2499, 0.2474, 0.0936], ["Ga", 0.9938, 0.5024, 0.0937], ["In", 0.2552, 0.7428, 0.0976], ["Ga", 0.498, 0.0052, 0.0973], ["In", 0.7559, 0.2484, 0.0911], ["Ga", 0.505, 0.4926, 0.0957], ["In", 0.7527, 0.7492, 0.0943], ["As", 0.1085, 0.3738, 0.0466], ["As", 0.3889, 0.1186, 0.0461], ["As", 0.1233, 0.8699, 0.0517], ["As", 0.3877, 0.6155, 0.0491], ["As", 0.6137, 0.3755, 0.0431], ["As", 0.8913, 0.1179, 0.0398], ["As", 0.6092, 0.8796, 0.0491], ["As", 0.8788, 0.6267, 0.042], ["Ga", 0.0146, 0.2509, 0.9919], ["In", 0.2921, 0.9451, 0.0045], ["Ga", 0.0232, 0.7445, 0.0025], ["In", 0.2301, 0.5172, 0.003], ["Ga", 0.5061, 0.2376, 0.9933], ["In", 0.7241, 0.0051, 0.9964], ["Ga", 0.4966, 0.7483, 0.0047], ["In", 0.7056, 0.5408, 0.9963], ["O", 0.1382, 0.9951, 0.6538], ["O", 0.3638, 0.5622, 0.5826], ["Hf", 0.1499, 0.4001, 0.695], ["Be", 0.076, 0.275, 0.59], ["O", 0.5652, 0.2774, 0.7628], ["O", 0.5407, 0.8166, 0.8828], ["Hf", 0.2238, 0.5349, 0.7947], ["O", 0.6216, 0.8944, 0.6194], ["O", 0.2746, 0.5216, 0.9366], ["Be", 0.7425, 0.4186, 0.905], ["O", 0.1564, 0.7693, 0.6846], ["O", 0.9016, 0.2756, 0.9495], ["O", 0.1962, 0.7459, 0.9103], ["O", 0.7179, 0.6274, 0.8437], ["O", 0.1229, 0.5584, 0.847], ["O", 0.9298, 0.2132, 0.6614], ["O", 0.4741, 0.6115, 0.9036], ["Be", 0.6822, 0.1687, 0.6258], ["O", 0.2954, 0.1347, 0.618], ["O", 0.3126, 0.4819, 0.6577], ["Be", 0.8022, 0.9027, 0.8957], ["Be", 0.2972, 0.2196, 0.5802], ["Be", 0.6573, 0.9047, 0.5707], ["O", 0.7849, 0.35, 0.7312], ["O", 0.9951, 0.0243, 0.8044], ["Be", 0.6245, 0.5223, 0.5476], ["O", 0.0478, 0.2883, 0.8803], ["O", 0.7491, 0.9082, 0.8461], ["Hf", 0.0679, 0.712, 0.7339], ["O", 0.9798, 0.0572, 0.721], ["O", 0.9949, 0.8189, 0.9515], ["O", 0.6557, 0.6004, 0.5853], ["Be", 0.7814, 0.2953, 0.856], ["O", 0.2559, 0.7371, 0.5447], ["Hf", 0.3989, 0.7619, 0.7787], ["Hf", 0.3186, 0.2881, 0.8332], ["Hf", 0.6987, 0.972, 0.6697], ["O", 0.8563, 0.4143, 0.8786], ["O", 0.5814, 0.1456, 0.5043], ["O", 0.7982, 0.9387, 0.762], ["Be", 0.9601, 0.3632, 0.9075], ["Be", 0.6145, 0.3693, 0.7967], ["O", 0.2629, 0.3181, 0.8959], ["Hf", 0.5042, 0.2686, 0.5502], ["O", 0.5902, 0.0668, 0.8766], ["Hf", 0.8295, 0.5327, 0.7225], ["O", 0.6045, 0.0561, 0.7846], ["Hf", 0.9628, 0.0438, 0.6454], ["Be", 0.6061, 0.7123, 0.5688], ["O", 0.9885, 0.0213, 0.5182], ["O", 0.9676, 0.4142, 0.6945], ["O", 0.9576, 0.7526, 0.5461], ["Hf", 0.8822, 0.363, 0.6402], ["O", 0.189, 0.303, 0.5576], ["Be", 0.3835, 0.588, 0.6365], ["O", 0.574, 0.4963, 0.8001], ["Hf", 0.2467, 0.1277, 0.9239], ["O", 0.9517, 0.6446, 0.8977], ["O", 0.6119, 0.8233, 0.6984], ["O", 0.8776, 0.4887, 0.7853], ["O", 0.4826, 0.3463, 0.9467], ["O", 0.087, 0.5358, 0.5222], ["O", 0.4253, 0.3768, 0.5015], ["Hf", 0.8734, 0.9029, 0.5425], ["O", 0.941, 0.88, 0.8795], ["O", 0.3867, 0.9397, 0.6484], ["O", 0.0025, 0.8672, 0.75], ["O", 0.1414, 0.2335, 0.9565], ["Hf", 0.5831, 0.941, 0.8361], ["O", 0.1957, 0.0011, 0.7551], ["O", 0.058, 0.4351, 0.9312], ["Be", 0.2035, 0.7614, 0.8274], ["O", 0.9459, 0.3341, 0.5817], ["O", 0.7825, 0.0758, 0.6299], ["O", 0.8831, 0.3799, 0.499], ["O", 0.3775, 0.9563, 0.5066], ["O", 0.3535, 0.1334, 0.8684], ["Be", 0.7241, 0.0483, 0.7626], ["O", 0.61, 0.6824, 0.973], ["Be", 0.5203, 0.16, 0.7792], ["Be", 0.3936, 0.388, 0.68], ["O", 0.6346, 0.1581, 0.9655], ["Hf", 0.643, 0.679, 0.9045], ["Hf", 0.2568, 0.1855, 0.7432], ["O", 0.3905, 0.8202, 0.9693], ["O", 0.4786, 0.3165, 0.8598], ["O", 0.3568, 0.4731, 0.8391], ["O", 0.7206, 0.2977, 0.6425], ["Be", 0.3606, 0.6983, 0.5784], ["Hf", 0.7856, 0.17, 0.9247], ["Hf", 0.1099, 0.8969, 0.9055], ["Hf", 0.8825, 0.5812, 0.8405], ["O", 0.1227, 0.3653, 0.6318], ["O", 0.1506, 0.8754, 0.838], ["O", 0.9373, 0.2687, 0.7897], ["Be", 0.6363, 0.7455, 0.7384], ["O", 0.1941, 0.004, 0.5613], ["Hf", 0.9025, 0.8803, 0.8125], ["O", 0.9348, 0.7134, 0.8068], ["Hf", 0.6432, 0.2617, 0.7046], ["O", 0.8506, 0.1769, 0.8655], ["O", 0.1038, 0.2503, 0.7229], ["O", 0.4038, 0.1423, 0.9507], ["Hf", 0.5118, 0.1958, 0.9027], ["Be", 0.6849, 0.1242, 0.5453], ["O", 0.7256, 0.9979, 0.5496], ["Be", 0.1364, 0.3297, 0.9159], ["Be", 0.8988, 0.9386, 0.7256], ["Be", 0.9117, 0.7659, 0.9156], ["O", 0.7768, 0.7801, 0.9169], ["O", 0.3269, 0.727, 0.8411], ["O", 0.306, 0.9343, 0.8916], ["O", 0.5989, 0.1205, 0.6718], ["Be", 0.4486, 0.516, 0.8047], ["O", 0.1788, 0.9934, 0.9564], ["O", 0.327, 0.7151, 0.6343], ["O", 0.3515, 0.1636, 0.5365], ["O", 0.8603, 0.9193, 0.6781], ["O", 0.6069, 0.5743, 0.503], ["O", 0.5104, 0.6102, 0.6531], ["O", 0.2398, 0.366, 0.7828], ["O", 0.6934, 0.7925, 0.5454], ["Be", 0.0621, 0.0327, 0.5608], ["O", 0.9715, 0.9506, 0.5923], ["O", 0.7786, 0.2198, 0.5348], ["O", 0.5963, 0.4072, 0.5697], ["O", 0.1267, 0.065, 0.8794], ["O", 0.9333, 0.6506, 0.7077], ["O", 0.0655, 0.1409, 0.5973], ["O", 0.7916, 0.0019, 0.9325], ["Hf", 0.4042, 0.4545, 0.905], ["Be", 0.8735, 0.308, 0.541], ["Be", 0.6446, 0.6142, 0.7953], ["O", 0.7624, 0.1351, 0.7283], ["Be", 0.1844, 0.0638, 0.6103], ["O", 0.1085, 0.6288, 0.9806], ["O", 0.3819, 0.5892, 0.7726], ["Be", 0.2002, 0.6984, 0.6454], ["O", 0.3073, 0.3153, 0.7045], ["Hf", 0.4864, 0.7976, 0.6485], ["Hf", 0.9279, 0.2214, 0.7268], ["O", 0.1367, 0.6148, 0.6141], ["O", 0.3816, 0.3239, 0.5928], ["O", 0.77, 0.5026, 0.6595], ["O", 0.7044, 0.632, 0.7473], ["O", 0.4853, 0.7552, 0.5814], ["O", 0.3724, 0.8127, 0.7193], ["O", 0.3894, 0.1674, 0.7872], ["Hf", 0.0159, 0.1742, 0.8363], ["Hf", 0.3723, 0.7794, 0.9015], ["O", 0.1399, 0.5396, 0.7351], ["O", 0.5686, 0.7503, 0.7846], ["O", 0.1938, 0.7154, 0.7809], ["O", 0.1846, 0.17, 0.8108], ["O", 0.6039, 0.1691, 0.5852], ["Be", 0.369, 0.0744, 0.6511], ["Be", 0.8312, 0.36, 0.7843], ["Hf", 0.6157, 0.4843, 0.6321], ["Hf", 0.0979, 0.673, 0.556], ["Hf", 0.1112, 0.5892, 0.9127], ["Be", 0.3038, 0.0339, 0.5379], ["O", 0.7044, 0.5227, 0.9285], ["O", 0.5253, 0.3791, 0.6761], ["O", 0.3344, 0.0862, 0.6998], ["O", 0.6879, 0.296, 0.8983], ["Be", 0.058, 0.9932, 0.7585], ["O", 0.4099, 0.9236, 0.81], ["Hf", 0.2657, 0.0102, 0.8297], ["O", 0.8552, 0.8809, 0.4777], ["Hf", 0.2561, 0.9274, 0.695], ["Hf", 0.2536, 0.4394, 0.595], ["O", 0.7295, 0.3326, 0.8142]]}, "definitions": "The barrier for holes is the channel's valence edge less the insulator's, and that for electrons is the insulator's conduction edge less the channel's. By our own rule, the glass's valence edge passes over one filled level for every 20 anions, which in oxides usually puts it 0.2 to 0.7 eV under the highest, and with nitrogen can put it further. Its conduction edge passes over up to as many empty levels that are spread over fewer than ten atoms.", "run_times": ["r²SCAN and HSE06 on the channel's crystal in our DFT code (8 atoms): 279 s on 16 vCPUs (AMD EPYC).", "melt, quench and vibrations of the glass with PET-MAD, 6 runs (115 atoms): 3,082 to 3,896 s each on 4 vCPUs (AMD EPYC).", "r²SCAN relaxation of the glass in our DFT code, 6 runs (115 atoms): 161 to 520 s each on 16 vCPUs (AMD EPYC, Intel Xeon).", "levels of the glass in our DFT code, once with HSE06 and twice with dielectric-dependent PBE0, 6 runs (115 atoms): 367 to 739 s each on 16 vCPUs (AMD EPYC, Intel Xeon).", "melt and quench of the insulator on the channel with PET-MAD, 10 runs (260 atoms): 1,056 to 2,362 s each on 16 vCPUs (AMD EPYC).", "r²SCAN relaxation of the stack in our DFT code, 10 runs (260 atoms): 331 to 962 s each on 16 vCPUs (AMD EPYC, Intel Xeon)."]}